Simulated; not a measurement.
{"formula": "TiV5Sn2", "space_group": "P-4m2", "property": "magnetic ordering temperature, exchange couplings and magnons", "method": {"name": "r²SCAN linear response, with a classical Monte Carlo", "program": "The DFT code and UppASD 6.0.2"}, "notes": ["The spins are turned slightly, with all the electrons free to relax, and the energy is mapped on E = −Σ J e·e over pairs of unit vectors, so a positive J favours parallel spins.", "The model leaves out anisotropy, which can hold a collinear order against a small gain.", "The Curie–Weiss temperature is much rougher than an ordering temperature, and can have the wrong sign where couplings compete.", "A coupling's neighbours are the number of such pairs that an atom of its first site has, on average.", "An element's sites are numbered as they come in the structure.", "The values leave out spin–orbit coupling.", "The remaining notes are on the crystal's structure and ground state.", "r²SCAN can give a metal moments that are too large, or that the real one lacks, and can choose the wrong order.", "r²SCAN's large moments on V made several metals' volumes over 5% too large in our tests."], "caution": "Some of these results are doubtful; see the notes after them.", "values": {"curie_temperature_K": null, "mean_field_temperature_K": null, "curie_weiss_temperature_K": -1570, "model_keeps_the_order": false, "magnon_bandwidth_meV": null, "mean_spins_with_what_they_induce_μB": {"V1": 1.05, "V2": 1.8}, "chief_couplings": [{"pair": "V2–V2", "distance_Å": 2.5, "neighbours": 1, "spins": "opposed", "J_meV": -129.2}, {"pair": "V2–V2", "distance_Å": 2.56, "neighbours": 1, "spins": "opposed", "J_meV": -111.1}, {"pair": "V2–V2", "distance_Å": 3.1, "neighbours": 1, "spins": "opposed", "J_meV": -59.8}, {"pair": "V2–V2", "distance_Å": 3.1, "neighbours": 1, "spins": "parallel", "J_meV": -24.1}, {"pair": "V2–V2", "distance_Å": 3.13, "neighbours": 1, "spins": "opposed", "J_meV": -41.5}, {"pair": "V2–V2", "distance_Å": 3.13, "neighbours": 0.5, "spins": "parallel", "J_meV": -26.8}, {"pair": "V2–V2", "distance_Å": 3.13, "neighbours": 0.5, "spins": "parallel", "J_meV": -9.6}, {"pair": "V1–V2", "distance_Å": 3.1, "neighbours": 6, "spins": "67% opposed", "J_meV": -33.7}, {"pair": "V1–V2", "distance_Å": 3.1, "neighbours": 2, "spins": "parallel", "J_meV": -12.6}, {"pair": "V1–V2", "distance_Å": 4.73, "neighbours": 2, "spins": "parallel", "J_meV": 12.6}, {"pair": "V1–V2", "distance_Å": 4.73, "neighbours": 6, "spins": "67% opposed", "J_meV": 4.3}, {"pair": "V1–V1", "distance_Å": 5.08, "neighbours": 2, "spins": "parallel", "J_meV": 18.8}]}, "structure": {"cell": {"a": 5.061, "c": 5.077}, "sites": [["Ti", "1a", 0, 0, 0], ["V", "1d", 0, 0, 0.5], ["V", "4k", 0.2472, 0.5, 0.2482], ["Sn", "2g", 0, 0.5, 0.7454]], "relaxed_in": "r²SCAN", "starting_structure": "a calculated one from the Open Quantum Materials Database"}, "ground_state": {"method": "r²SCAN", "program": "dft", "energy_above_hull_meV_per_atom": 67, "magnetic_order": "ferrimagnetic", "kind_of_order_is_decided_in_this_method": false}, "notes_on_the_results": {"notes": ["In this calculation it is a metal. The moment on Ti (0.45 μB) counts as induced, and not as a spin. Induced moments are by Hirshfeld's partitioning.", "All of one atom's couplings add up to: V1 +118, V2 +333 meV. In such a sum each counts as positive where it favours this order. The model fades them out between 12 and 24 Å, and each sum is of the faded ones, though the chief couplings are given whole. Pairs that the crystal's symmetry relates have different couplings in this order, which no Heisenberg model on a rigid lattice would give. One cause may be that the order strains the cell, so that the pairs' lengths differ from those listed by up to 0.11 Å. The couplings are therefore averaged for all but the magnons, and then add up to: V1 +29.2, V2 +247 meV. In the model, parallel spins lie 291 meV per spin above this order, with the structure held.", "Cooled in UppASD, the model ends in a spiral or canted state, 8.8 meV per spin below this order. That gain is 7.9% of the cooled state's energy. In that state the V1–V2 pairs at 3.10 Å that are parallel in this order have a mean cosine of −0.10, and the V1–V2 pairs at 3.10 Å that are opposed in this order have a mean cosine of −0.10.", "In a classical Monte Carlo (UppASD) the cooled state orders at 228 K, against 1020 K in mean field. Since that state isn't the collinear order that was calculated, neither of its temperatures is given as a value. Couplings from small turns may not hold so far from the calculated order, so they suggest only that turning some spins would lower it. Pairs with the small moments of V1 carry 27% of the couplings. Such moments change their size as they turn, which the model leaves out, so the temperatures are rough. In a ferrimagnet the Curie–Weiss temperature describes only the susceptibility far above the transition, and says little about the transition itself.", "The response is on a k-mesh of 686 points, with a smearing of 0.1 eV.", "A metal's distant couplings converge slowly. In our test on 142 metals of up to 16 atoms, by the force theorem, a k-mesh 1.5 times as fine, with the couplings faded out by 36 Å, changed the mean-field temperature by a median 1%. It changed those stiffnesses and magnon speeds that we would give as values by a median 3%, and one in ten by over 14%, and it reversed the order's stability against small turns in 9 of the metals.", "The remaining notes are on the crystal's structure and ground state.", "The magnetic order is undecided, since most of the net moment is that of V spins, alone or in chains or layers, on which the other spins' couplings largely cancel, and no order was obtained that differs only in that these alternate.", "In its magnetic order, a distortion strains the crystal by up to 0.9% and shifts atoms by up to 0.06 Å, which is averaged out in the structure that is given."]}, "run_times": {"this_property": ["r²SCAN single point (8 atoms, 108 k-points, spin-polarised, light settings): 14 s on 4 vCPUs (AMD EPYC).", "r²SCAN single point with exchange couplings (8 atoms, 686 k-points, spin-polarised): 19 min on 16 vCPUs (Intel Xeon).", "UppASD, classical Heisenberg Monte Carlo temperature scan with the model's ground state and spin waves (5 spins and 5,622 couplings per cell, supercells of some thousands of spins): 16 min on 4 vCPUs (AMD EPYC).", "Together these used 6.0 vCPU-hours."]}}